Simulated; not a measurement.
{"formula": "LiSbSiO5", "space_group": "C2/c", "property": "band gap", "method": {"name": "HSE06, without phonons or spin–orbit coupling, but for the values that name the coupling", "program": "dft", "known_error": "In our tests on crystals other than halides to which it gave 4 to 6 eV, HSE06 missed 14 measured band gaps by 0.4 eV on average, nearly always too narrow, and 28 edges of absorption by as much, either way."}, "notes": ["The change that spin–orbit coupling makes to the gap is from HSE06 made self-consistent with it.", "Coordinates of k are in the reciprocal axes of the conventional cell."], "values": {"band_gap_eV": 4.83, "gap_type": "indirect", "valence_top_at": "zone-boundary point k = (0.5, 0.5, 0)", "conduction_bottom_at": "Γ", "least_direct_gap_eV": 5.03, "least_direct_gap_at": "Γ", "band_gap_with_spin_orbit_eV": 4.83, "least_direct_gap_with_spin_orbit_eV": 5.03}, "structure": {"cell": {"a": 7.279, "b": 8.019, "c": 7.258, "beta": 118.94}, "sites": [["Li", "4e", 0, 0.3199, 0.25], ["Sb", "4a", 0, 0, 0], ["Si", "4e", 0, 0.6474, 0.25], ["O", "4e", 0, 0.0846, 0.25], ["O", "8f", 0.0202, 0.2386, 0.5757], ["O", "8f", 0.1912, 0.4875, 0.8568]], "relaxed_in": "r²SCAN", "starting_structure": "a calculated one from the Alexandria database"}, "ground_state": {"method": "r²SCAN", "program": "dft", "energy_above_hull_meV_per_atom": 2, "band_gap_eV": 3.7, "band_gap_with_spin_orbit_eV": 3.7, "magnetic_order": "none"}, "run_times": {"this_property": ["HSE06 single point with band energies, 2 runs (16 atoms): 15 s (3×3×3 k-mesh, bands at 1 k-point) and 17 s (45 k-points, bands at 5 k-points) on 16 vCPUs (Intel Xeon).", "HSE06+SOC single point with band energies (16 atoms, 3×3×3 k-mesh, bands at 1 k-point): 74 s on 16 vCPUs (Intel Xeon).", "Together these used 28 vCPU-minutes."]}}